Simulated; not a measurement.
{"formula": "Sr4GeN4", "space_group": "C2/c", "property": "phonon spectrum", "method": {"name": "harmonic phonons by finite displacements in r²SCAN", "program": "The DFT code for the forces and phonopy 4.13 for the interpolation, with our own scripts for the force constants and sums", "known_error": "In our tests of r²SCAN on insulators without moments, the highest optical frequency at Γ, without any longitudinal shift, was typically 1.3% from the measured one (91 crystals) and the entropy at 298 K 1.2% (62), with nine in ten within about 6 and 4%, but one soft polar mode was 30% too low."}, "notes": ["The force constants are from frozen waves at 6 distinct wavevectors, on a superlattice that is at least 13 Å across.", "The LO–TO splitting is from Born charges and ε∞ found by perturbation theory with r²SCAN.", "The optical frequencies at Γ are without the shift of the longitudinal modes.", "The sums over the modes are given whether or not the crystal survives to each temperature, and leave out anharmonicity and thermal expansion.", "An instability between the calculated wavevectors could be missed, as could a weak one to a uniform strain.", "The Debye temperature is that of a Debye spectrum with the same mean frequency, and can lie far from the usual one, which rests on the sound waves.", "The dispersion's lines are in the reciprocal axes of the conventional cell, and run from Γ up to the wave that doubles the primitive cell. A point with * is interpolated, which is least sure for the lowest branches, and can make a real mode imaginary. At ζ = 0 the longitudinal modes have their shift for that direction.", "Wavevectors q are in the reciprocal axes of the conventional cell. After ≡ comes the shortest equivalent one.", "The remaining notes are on the crystal's structure and ground state.", "The gap in r²SCAN is typically 20 to 30% too narrow, by our tests."], "structure": {"cell": {"a": 6.715, "b": 11.905, "c": 8.501, "beta": 105.75}, "sites": [["Sr", "8f", 0.1488, 0.1128, 0.4424], ["Sr", "8f", 0.2348, 0.3538, 0.1332], ["Ge", "4e", 0, 0.6247, 0.25], ["N", "8f", 0.0474, 0.27, 0.5921], ["N", "8f", 0.2461, 0.4602, 0.8397]], "relaxed_in": "r²SCAN", "starting_structure": "a calculated one from the Materials Project"}, "values": {"has_imaginary_modes": false, "highest_frequency_cm-1": 655, "optical_frequencies_at_gamma_cm-1": [60, 82, 87, 92, 93, 104, 108, 111, 117, 127, 128, 130, 137, 144, 147, 154, 160, 162, 166, 171, 178, 181, 185, 204, 209, 210, 216, 232, 243, 263, 281, 282, 290, 316, 332, 364, 379, 401, 403, 404, 420, 449, 453, 536, 545, 547, 547, 552, 601, 642, 645], "highest_longitudinal_frequency_at_gamma_cm-1": 655, "frequencies_at_zone_boundary_cm-1": {"q = (1, 0, 0) ≡ (0, 1, 0)": [17, 64, 75, 83, 90, 98, 99, 107, 109, 110, 115, 124, 131, 133, 135, 143, 144, 145, 153, 160, 162, 170, 171, 173, 177, 182, 201, 201, 204, 206, 240, 249, 261, 280, 282, 284, 309, 357, 374, 387, 391, 391, 403, 438, 458, 477, 532, 537, 574, 583, 591, 598, 637, 651], "q = (1, 0, 1/2) ≡ (0, 1, 1/2)": [43, 43, 87, 87, 96, 96, 100, 100, 103, 103, 110, 110, 128, 128, 139, 139, 152, 152, 160, 160, 167, 167, 170, 170, 185, 185, 191, 191, 208, 208, 238, 238, 276, 276, 284, 284, 327, 327, 368, 368, 391, 391, 437, 437, 464, 464, 536, 536, 580, 580, 592, 592, 641, 641], "q = (0, 0, 1/2)": [56, 56, 57, 57, 80, 80, 91, 91, 100, 100, 112, 112, 124, 124, 135, 135, 142, 142, 156, 156, 168, 168, 173, 173, 188, 188, 202, 202, 227, 227, 243, 243, 272, 272, 286, 286, 330, 330, 387, 387, 407, 407, 419, 419, 455, 455, 540, 540, 550, 550, 607, 607, 643, 643], "q = (1/2, 1/2, 1/2)": [59, 67, 73, 78, 85, 85, 90, 94, 101, 106, 110, 116, 132, 133, 140, 140, 147, 149, 156, 158, 169, 172, 177, 181, 184, 186, 200, 201, 210, 217, 235, 242, 259, 261, 284, 288, 315, 321, 370, 381, 394, 399, 430, 433, 453, 464, 538, 548, 556, 567, 582, 616, 640, 645], "q = (1/2, 1/2, 0)": [64, 65, 77, 80, 88, 90, 94, 101, 107, 110, 112, 117, 121, 125, 135, 140, 142, 145, 157, 159, 161, 167, 173, 176, 192, 197, 200, 205, 210, 220, 236, 246, 258, 258, 283, 285, 316, 327, 367, 381, 397, 412, 415, 439, 449, 466, 537, 544, 556, 566, 579, 622, 643, 646]}, "dispersion_cm-1": {"(ζ, 0, 0)": {"ζ = 0": [0, 0, 0, 60, 83, 87, 92, 93, 104, 108, 111, 118, 128, 128, 130, 137, 144, 149, 154, 160, 162, 166, 178, 181, 185, 191, 204, 210, 216, 216, 232, 249, 263, 281, 282, 291, 316, 332, 364, 379, 401, 404, 420, 449, 453, 462, 544, 545, 547, 552, 601, 616, 642, 645], "ζ = 1/2*": [64, 73, 78, 82, 90, 92, 95, 98, 108, 109, 114, 115, 121, 125, 128, 137, 147, 147, 154, 154, 163, 171, 175, 177, 180, 200, 201, 204, 216, 217, 238, 245, 258, 259, 283, 285, 317, 325, 367, 386, 389, 405, 427, 433, 456, 462, 537, 543, 556, 560, 597, 611, 641, 647], "ζ = 1": [17, 64, 75, 83, 90, 98, 99, 107, 109, 110, 115, 124, 131, 133, 135, 143, 144, 145, 153, 160, 162, 170, 171, 173, 177, 182, 201, 201, 204, 206, 240, 249, 261, 280, 282, 284, 309, 357, 374, 387, 391, 391, 403, 438, 458, 477, 532, 537, 574, 583, 591, 598, 637, 651]}, "(0, ζ, 0)": {"ζ = 0": [0, 0, 0, 60, 82, 87, 92, 93, 105, 108, 111, 117, 127, 128, 130, 143, 144, 147, 154, 160, 166, 171, 173, 181, 182, 185, 209, 210, 216, 225, 232, 243, 263, 282, 282, 290, 316, 364, 368, 379, 403, 403, 404, 420, 453, 476, 536, 547, 547, 552, 601, 612, 642, 655], "ζ = 1/2*": [17, 39, 68, 73, 83, 89, 91, 100, 108, 109, 117, 118, 128, 130, 134, 144, 145, 147, 148, 163, 163, 171, 173, 176, 178, 190, 201, 205, 210, 217, 235, 247, 262, 281, 281, 288, 312, 361, 369, 383, 397, 397, 403, 430, 455, 477, 533, 540, 560, 566, 595, 611, 639, 653], "ζ = 1": [17, 64, 75, 83, 90, 98, 99, 107, 109, 110, 115, 124, 131, 133, 135, 143, 144, 145, 153, 160, 162, 170, 171, 173, 177, 182, 201, 201, 204, 206, 240, 249, 261, 280, 282, 284, 309, 357, 374, 387, 391, 391, 403, 438, 458, 477, 532, 537, 574, 583, 591, 598, 637, 651]}, "(0, 0, ζ)": {"ζ = 0": [0, 0, 0, 60, 84, 87, 92, 93, 104, 108, 111, 117, 128, 130, 135, 137, 144, 147, 154, 160, 162, 166, 178, 178, 181, 185, 204, 210, 216, 232, 236, 248, 263, 281, 282, 291, 316, 332, 379, 400, 401, 404, 420, 434, 449, 453, 536, 545, 547, 552, 601, 611, 642, 645], "ζ = 1/4*": [29, 30, 54, 67, 76, 81, 90, 91, 99, 103, 116, 116, 121, 130, 134, 138, 148, 151, 154, 159, 164, 166, 166, 176, 185, 187, 201, 208, 222, 233, 236, 246, 267, 276, 285, 288, 323, 332, 381, 396, 405, 406, 412, 437, 444, 458, 537, 543, 549, 551, 603, 610, 642, 645], "ζ = 1/2": [56, 56, 57, 57, 80, 80, 91, 91, 100, 100, 112, 112, 124, 124, 135, 135, 142, 142, 156, 156, 168, 168, 173, 173, 188, 188, 202, 202, 227, 227, 243, 243, 272, 272, 286, 286, 330, 330, 387, 387, 407, 407, 419, 419, 455, 455, 540, 540, 550, 550, 607, 607, 643, 643]}}, "density_of_states": {"bin_width_cm-1": 40, "percent_of_modes": [1, 6, 15, 14, 13, 8, 6, 5, 2, 6, 4, 4, 0, 5, 4, 2, 3]}, "mean_frequency_cm-1": 265, "mean_frequency_by_element_cm-1": {"Sr": 136, "Ge": 248, "N": 399}, "debye_temperature_of_the_mean_frequency_K": 509, "widest_gap_cm-1": 55, "branch_groups": [{"branches": 36, "range_cm-1": [0, 291], "kinetic_energy_percent": {"Sr": 66, "N": 22, "Ge": 12}}, {"branches": 10, "range_cm-1": [309, 477], "kinetic_energy_percent": {"N": 87, "Ge": 11}}, {"branches": 6, "range_cm-1": [532, 622], "kinetic_energy_percent": {"N": 91}}, {"branches": 2, "range_cm-1": [637, 655], "kinetic_energy_percent": {"N": 99}}], "zero_point_energy_meV_per_atom": 49.4, "vibrational_free_energy_meV_per_atom": {"50 K": 49, "100 K": 46, "200 K": 32, "298 K": 9, "600 K": -101, "1000 K": -304}, "vibrational_entropy_J_per_K_mol_atoms": {"50 K": 2.4, "100 K": 8.1, "200 K": 18.5, "298 K": 26.4, "600 K": 42.3, "1000 K": 54.7}, "isochoric_heat_capacity_J_per_K_mol_atoms": {"50 K": 5.1, "100 K": 11.6, "200 K": 18.2, "298 K": 21.1, "600 K": 23.8, "1000 K": 24.5}, "isochoric_specific_heat_at_298_K_J_per_g_K": 0.397, "mean_on_site_force_constant_N_per_m": {"Sr": 114, "Ge": 341, "N": 151}, "rms_displacement_along_one_axis_at_298_K_Å": {"Sr": 0.091, "Ge": 0.073, "N": 0.098}, "rms_displacement_along_one_axis_at_0_K_Å": {"Sr": 0.041, "Ge": 0.036, "N": 0.062}, "rms_displacement_by_axis_at_298_K_Å": {"Sr": {"a": 0.096, "b": 0.09, "c": 0.09}, "Ge": {"a": 0.078, "b": 0.07, "c": 0.07}, "N": {"a": 0.101, "b": 0.099, "c": 0.096}}}, "ground_state": {"method": "r²SCAN", "program": "dft", "energy_above_hull_meV_per_atom": 24, "magnetic_order": "none"}, "notes_on_the_results": {"notes": ["The zone's boundary is listed only where a wave doubles the cell. The softest mode there has 75% of its kinetic energy on Sr, 13% on Ge and 12% on N, and moves the atoms mostly along a. Sr moves furthest.", "The remaining notes are on the crystal's structure and ground state.", "The crystal lies 24 meV per atom above another structure of this formula, one from OQMD in space group P2_1/c."]}, "run_times": {"this_property": ["r²SCAN single point, 125 runs: from 10 s (18 atoms, 96 k-points) to 44 s (36 atoms, 48 k-points) on 16 vCPUs, summing to 55 min.", "r²SCAN DFPT permittivity and Born charges with their ground state (18 atoms, 48 k-points, further k-points of its own for the field's response): 69 s on 16 vCPUs (AMD EPYC).", "phonopy, phonon spectrum and thermal properties from given force constants (18 atoms): 16 s on 4 vCPUs (Intel Xeon).", "phonopy, phonon density of states from given force constants (18 atoms): 7 s on 4 vCPUs (Intel Xeon).", "phonopy, phonon dispersion from given force constants (18 atoms): 2 s on 4 vCPUs (Intel Xeon).", "Together these used 15 vCPU-hours."]}}